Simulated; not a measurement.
{"formula": "CsKPbO3", "space_group": "C2/c", "property": "spin–orbit splittings at the band edges", "method": {"name": "r²SCAN with spin–orbit coupling", "program": "dft", "known_error": "In our tests on 11 semiconductors with no atom heavier than tellurium, r²SCAN's split-off energies were typically 5% under the measured ones (in Carrier and Wei, arXiv:cond-mat/0403409), while its gaps are usually too narrow, and its spin splittings have had only one test against measurement (Sakano et al., arXiv:1205.3005)."}, "notes": ["The bands, and so the gap, were made self-consistent with spin–orbit coupling, with no atom moved.", "The crystal has an inversion, which with time reversal keeps every level twofold, so no band's spins are split.", "Coordinates of k are in the reciprocal axes of the conventional cell.", "The remaining notes are on the crystal's structure and ground state.", "The gap in r²SCAN is typically 20 to 30% too narrow, by our tests."], "caution": "The crystal's structure or ground state is in some doubt; see the notes after the results.", "values": {"r²SCAN_gap_without_the_coupling_eV": 1.82, "r²SCAN_gap_with_the_coupling_eV": 1.83, "valence_top_at": "near k = (0, 0.33, 0)", "conduction_bottom_at": "Γ", "valence_spin_splitting_meV": 0, "valence_spin_splitting_coefficient_α_eV_Å": 0, "conduction_spin_splitting_meV": 0, "conduction_spin_splitting_coefficient_α_eV_Å": 0}, "structure": {"cell": {"a": 6.503, "b": 12.722, "c": 6.103, "beta": 100.03}, "sites": [["Cs", "4e", 0, 0.243, 0.25], ["K", "4e", 0, 0.9165, 0.25], ["Pb", "4e", 0, 0.5544, 0.25], ["O", "4e", 0, 0.7145, 0.25], ["O", "8f", 0.2074, 0.4661, 0.4921]], "relaxed_in": "r²SCAN", "starting_structure": "a guess, made by putting other elements into another crystal's structure, and relaxing or resizing it with learned potentials"}, "ground_state": {"method": "r²SCAN", "program": "dft", "energy_above_hull_meV_per_atom": 0, "magnetic_order": "none"}, "notes_on_the_results": {"notes": ["Without the coupling, neither edge is a threefold level that lies clear of the other bands, so no split-off energy is given.", "The remaining notes are on the crystal's structure and ground state.", "Learned potentials relaxed some other structures of this formula and put them higher, and DFT didn't calculate them, so one may still be lower."]}, "run_times": {"this_property": ["r²SCAN+SOC single point with band energies (12 atoms, 36 k-points, with a search for the band edges over many further k-points): 16 s on 16 vCPUs (Intel Xeon)."]}}